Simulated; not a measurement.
{"formula": "Sr2CuGa", "space_group": "R3m", "property": "magnetic moments under pressure", "method": {"name": "r²SCAN+rVV10, from cells of slightly less and more volume with the shape and atoms relaxed, at 0 K", "program": "dft", "known_error": "In our tests of r²SCAN on three strongly magnetic metals, the net moment's fall with pressure was within 12% of the measured one in two of them, but three times too small in YFe₂, and in 29 crystals whose d ln m/d ln V was 1 or more, another meta-GGA found no magnetic order in half, and typically differed by a factor of two in the rest."}, "notes": ["Its molecules, chains or layers are only weakly bound to one another, so the modulus, and any slope per GPa, is rough."], "caution": "The crystal's structure or ground state is in some doubt; see the notes after the results.", "structure": {"cell": {"a": 4.372, "c": 23.716}, "sites": [["Sr", "3a", 0, 0, 0], ["Sr", "3a", 0, 0, 0.1701], ["Cu", "3a", 0, 0, 0.4181], ["Ga", "3a", 0, 0, 0.7517]], "relaxed_in": "r²SCAN+rVV10", "starting_structure": "a calculated one from the Alexandria database"}, "values": {"log_moment_slope_with_log_volume": -3.55, "hydrostatic_bulk_modulus_GPa": 20.8}, "ground_state": {"method": "r²SCAN+rVV10", "program": "dft", "energy_above_hull_meV_per_atom": 22, "magnetic_order": "ferromagnetic", "kind_of_order_is_decided_in_this_method": false}, "notes_on_the_results": {"notes": ["With 2% less and more volume (steps of 0.02 in ln V), and the shape and atoms relaxed, in the same magnetic order, the pressure changes by +0.44 and −0.39 GPa, which is a bulk modulus of 20.8 GPa. Each 1% of volume changes a by 0.19% and c by 0.63%.", "The integral of the spin density's size, which is 0.13 μB per atom, changes by +6.35% when squeezed and by −7.85% when stretched, so d ln m/d ln V is −3.55. The net moment changes by +0.003 and −0.009 μB per formula unit.", "The remaining notes are on the crystal's structure and ground state.", "The magnetic order is undecided, since no order with opposed spins was tried. DFT often gives a metal weak moments that the real one lacks, so this one's may not be real."]}, "run_times": {"this_property": ["r²SCAN+rVV10 relaxation in a fixed cell, 5 runs (4 atoms, 1,728 k-points, spin-polarised): from 30 s (1 step) to 65 s (3 steps) on 16 vCPUs (AMD EPYC), summing to 4.0 min."]}}